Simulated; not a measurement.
{"material": "amorphous Si₀.₆Ca₀.₄O₁.₆ on monolayer MoS₂", "family": "amorphous insulators on monolayer channels", "design": {"channel": "MoS2", "host": "Si", "guest": "Ca", "share": 0.4, "nitrogen": 0}, "what": "one cell of amorphous Si₀.₆Ca₀.₄O₁.₆", "formula": "Ca18O72Si27", "method": "Quenched from the melt with the learned potential PET-MAD, which also gave the vibrations, and relaxed with its cell in r²SCAN (our DFT code). The gap with vibrations is from one snapshot, so its difference from the gap at rest is noisy. A gap is at Γ. It passes over one filled level for every 20 anions, and up to as many empty ones that are spread over fewer than ten atoms. The optical permittivity is from r²SCAN in VASP.", "check_against_measurements": {"summary": "This method failed its check, against 20 barriers for holes by photoemission on MoS₂ and WS₂ of one or more layers. A change of insulator was 1.31 eV off (root mean square), where 0.5 was allowed and predicting no change gives 1.28. The values were 1.0 eV off, and the worst, one each of TiO₂ and ZnO, 2.5 eV. Three changes of channel on silica were 0.95 eV off, against 0.57. Six conduction edges by internal photoemission were from 0.4 eV too low to 1.4 eV too high. These figures are from before hydrogen was tethered to the anions in the melt. The channel's gap, which the barrier for electrons subtracts, is unchecked, as are the density, the permittivity and the bonds.", "properties": {}}, "caveats": ["By our own rule, a cell is partly crystallised if its cations' strongest Bragg peak is over half a perfect crystal's. Glassy ones have 0.15 to 0.4 of it, and some lie between.", "The hybrid's gaps of these glasses can miss those of real films by about 2 eV either way. Silica's is 9.9 eV against a measured 8.9 (Afanas'ev and Stesmans, 2000)."], "quench_ps": 14.1, "partly_crystallised": false, "density_g_cm3": 2.554, "optical_permittivity_zz": 2.453, "gap_ev": {"r2scan": 4.649, "hse06": 5.729, "dielectric_dependent_pbe0": 8.016, "dielectric_dependent_pbe0_with_vibrations": 7.69}, "cations": {"Ca": {"anions_around": 5.556, "median_bond_angstrom": 2.372}, "Si": {"anions_around": 4.0, "median_bond_angstrom": 1.628}}, "largest_force_left_ev_angstrom": 0.054, "structure_from_learned_potential": {"lattice_angstrom": [[12.021, 0.0, 0.0], [0.0, 12.021, 0.0], [0.0, 0.0, 12.021]], "sites_fractional": [["O", 0.6077, 0.2616, 0.0984], ["O", 0.519, 0.9443, 0.2694], ["O", 0.9378, 0.0906, 0.0569], ["O", 0.8067, 0.6607, 0.1044], ["O", 0.5459, 0.3928, 0.3602], ["O", 0.6112, 0.1957, 0.6305], ["O", 0.9385, 0.4319, 0.6489], ["Si", 0.3222, 0.3459, 0.5382], ["O", 0.2727, 0.8298, 0.5441], ["O", 0.9959, 0.0311, 0.6548], ["O", 0.7623, 0.5431, 0.8309], ["O", 0.761, 0.8695, 0.3543], ["O", 0.0941, 0.9534, 0.8579], ["O", 0.1163, 0.6777, 0.796], ["Si", 0.5413, 0.6804, 0.5834], ["O", 0.3781, 0.4642, 0.5011], ["Si", 0.7124, 0.6664, 0.7913], ["Si", 0.3323, 0.0645, 0.7183], ["O", 0.9272, 0.2243, 0.6979], ["Si", 0.829, 0.3996, 0.0983], ["O", 0.8473, 0.2878, 0.1681], ["Si", 0.1665, 0.347, 0.3327], ["Si", 0.3916, 0.9729, 0.2591], ["Ca", 0.6483, 0.8406, 0.1568], ["Si", 0.887, 0.9124, 0.3523], ["O", 0.4325, 0.2699, 0.9654], ["Ca", 0.3434, 0.2755, 0.1256], ["O", 0.7189, 0.4657, 0.148], ["O", 0.6231, 0.6939, 0.8875], ["Ca", 0.9309, 0.8721, 0.8801], ["Ca", 0.0736, 0.3154, 0.572], ["Ca", 0.3525, 0.7377, 0.0587], ["O", 0.3518, 0.0895, 0.1914], ["O", 0.6775, 0.1437, 0.4221], ["Si", 0.0238, 0.9622, 0.544], ["Si", 0.294, 0.5573, 0.2372], ["Ca", 0.0177, 0.1726, 0.1982], ["O", 0.2436, 0.3029, 0.436], ["O", 0.323, 0.5015, 0.1156], ["O", 0.9747, 0.666, 0.959], ["Si", 0.5267, 0.7959, 0.8975], ["O", 0.0305, 0.831, 0.5735], ["Ca", 0.9998, 0.5387, 0.3254], ["O", 0.3264, 0.038, 0.5883], ["O", 0.2286, 0.1281, 0.7855], ["Ca", 0.2866, 0.7659, 0.7392], ["O", 0.7897, 0.2958, 0.5483], ["O", 0.0194, 0.6558, 0.1806], ["O", 0.8943, 0.6694, 0.5245], ["Si", 0.1115, 0.6696, 0.9306], ["Si", 0.2524, 0.4701, 0.995], ["Ca", 0.641, 0.0485, 0.783], ["Ca", 0.9498, 0.6172, 0.7065], ["O", 0.9748, 0.8064, 0.3624], ["O", 0.2208, 0.3419, 0.9996], ["O", 0.8185, 0.7421, 0.7717], ["O", 0.4172, 0.6655, 0.6311], ["Si", 0.7147, 0.1824, 0.542], ["O", 0.2583, 0.6836, 0.2298], ["O", 0.5855, 0.792, 0.525], ["Ca", 0.771, 0.1606, 0.0193], ["Si", 0.2675, 0.9534, 0.4989], ["O", 0.2594, 0.044, 0.9905], ["O", 0.4763, 0.3603, 0.7273], ["O", 0.6324, 0.638, 0.6807], ["O", 0.1333, 0.0188, 0.1751], ["Si", 0.9366, 0.6233, 0.0839], ["Ca", 0.4801, 0.5425, 0.8044], ["O", 0.8182, 0.5664, 0.3108], ["O", 0.1466, 0.5511, 0.9868], ["O", 0.1782, 0.7657, 0.9953], ["O", 0.5176, 0.8241, 0.0286], ["O", 0.0436, 0.3565, 0.3858], ["Si", 0.2064, 0.0141, 0.8685], ["O", 0.4039, 0.5613, 0.3197], ["Ca", 0.6136, 0.9549, 0.4293], ["O", 0.933, 0.4849, 0.0961], ["Si", 0.5641, 0.2771, 0.9712], ["O", 0.5598, 0.8925, 0.8135], ["O", 0.557, 0.5844, 0.481], ["Si", 0.8857, 0.0928, 0.7033], ["O", 0.3123, 0.9522, 0.7947], ["O", 0.4412, 0.141, 0.7375], ["O", 0.332, 0.4933, 0.8909], ["Si", 0.8894, 0.9771, 0.1091], ["O", 0.923, 0.9891, 0.4586], ["Si", 0.7299, 0.4173, 0.8692], ["O", 0.7811, 0.0842, 0.6132], ["O", 0.756, 0.9799, 0.0903], ["Ca", 0.6694, 0.2935, 0.2708], ["O", 0.6039, 0.4058, 0.9157], ["Si", 0.7399, 0.591, 0.2045], ["O", 0.6322, 0.1882, 0.8968], ["O", 0.7541, 0.3465, 0.7572], ["O", 0.1402, 0.0023, 0.4883], ["O", 0.3333, 0.9697, 0.3815], ["O", 0.9481, 0.8659, 0.0675], ["O", 0.1798, 0.2684, 0.2285], ["Si", 0.4917, 0.2483, 0.6619], ["Ca", 0.1042, 0.8159, 0.1726], ["Si", 0.2518, 0.0184, 0.1223], ["Ca", 0.2869, 0.6634, 0.466], ["O", 0.6395, 0.6681, 0.2426], ["Ca", 0.3103, 0.3104, 0.831], ["O", 0.8094, 0.3655, 0.9663], ["O", 0.2406, 0.3526, 0.6434], ["Si", 0.8501, 0.3349, 0.6652], ["O", 0.2027, 0.4776, 0.3014], ["O", 0.1016, 0.6507, 0.4564], ["O", 0.3151, 0.9, 0.1662], ["Si", 0.0009, 0.7349, 0.4795], ["Ca", 0.7279, 0.6859, 0.4242], ["O", 0.4194, 0.2525, 0.5478], ["O", 0.4125, 0.7252, 0.8704], ["Si", 0.4812, 0.493, 0.4114], ["O", 0.9156, 0.9902, 0.2468], ["O", 0.8383, 0.0422, 0.8154]]}, "structure_after_r2scan": {"lattice_angstrom": [[12.172, -0.122, -0.018], [-0.122, 12.011, 0.446], [-0.018, 0.446, 11.721]], "sites_fractional": [["O", 0.6089, 0.2625, 0.1135], ["O", 0.5206, 0.9492, 0.2642], ["O", 0.9357, 0.106, 0.0349], ["O", 0.8152, 0.6632, 0.103], ["O", 0.5348, 0.3937, 0.3626], ["O", 0.6114, 0.1967, 0.6395], ["O", 0.9377, 0.4305, 0.644], ["Si", 0.3182, 0.3442, 0.5531], ["O", 0.2688, 0.8238, 0.5495], ["O", 0.9946, 0.0455, 0.6417], ["O", 0.7672, 0.5442, 0.8317], ["O", 0.7674, 0.8785, 0.3559], ["O", 0.0876, 0.9506, 0.8475], ["O", 0.1165, 0.6724, 0.7873], ["Si", 0.5407, 0.6751, 0.5787], ["O", 0.3751, 0.463, 0.5067], ["Si", 0.7164, 0.6671, 0.7858], ["Si", 0.3421, 0.0519, 0.7166], ["O", 0.9126, 0.2222, 0.7014], ["Si", 0.8296, 0.4004, 0.1014], ["O", 0.8464, 0.2874, 0.1797], ["Si", 0.159, 0.3479, 0.349], ["Si", 0.3942, 0.9747, 0.2537], ["Ca", 0.647, 0.8478, 0.1528], ["Si", 0.8917, 0.9253, 0.3429], ["O", 0.4308, 0.2743, 0.9854], ["Ca", 0.343, 0.2859, 0.1505], ["O", 0.7222, 0.4681, 0.1461], ["O", 0.6379, 0.701, 0.8872], ["Ca", 0.9278, 0.8612, 0.8705], ["Ca", 0.0743, 0.3005, 0.5959], ["Ca", 0.3585, 0.7453, 0.0555], ["O", 0.3509, 0.0938, 0.183], ["O", 0.6629, 0.1553, 0.4213], ["Si", 0.0289, 0.9729, 0.5377], ["Si", 0.2884, 0.5579, 0.2379], ["Ca", 0.0239, 0.176, 0.1804], ["O", 0.238, 0.2992, 0.4539], ["O", 0.3146, 0.499, 0.1185], ["O", 0.9818, 0.6744, 0.96], ["Si", 0.5342, 0.7909, 0.8876], ["O", 0.0238, 0.8391, 0.5706], ["Ca", 0.9899, 0.5394, 0.357], ["O", 0.3483, 0.0243, 0.5856], ["O", 0.2329, 0.1177, 0.7632], ["Ca", 0.2923, 0.7544, 0.7415], ["O", 0.7799, 0.3044, 0.543], ["O", 0.0196, 0.6495, 0.1904], ["O", 0.9013, 0.6688, 0.5136], ["Si", 0.1147, 0.6667, 0.9251], ["Si", 0.2449, 0.4649, 0.9969], ["Ca", 0.6413, 0.0439, 0.8073], ["Ca", 0.951, 0.6119, 0.7044], ["O", 0.9801, 0.8216, 0.3519], ["O", 0.2157, 0.3345, 0.0131], ["O", 0.823, 0.7407, 0.7539], ["O", 0.419, 0.6584, 0.6298], ["Si", 0.7063, 0.1886, 0.5417], ["O", 0.2563, 0.6851, 0.2227], ["O", 0.5851, 0.7876, 0.5117], ["Ca", 0.7622, 0.1685, 0.0428], ["Si", 0.2737, 0.9502, 0.501], ["O", 0.2529, 0.047, 0.9781], ["O", 0.4753, 0.3492, 0.7414], ["O", 0.6314, 0.6346, 0.6806], ["O", 0.1358, 0.0197, 0.171], ["Si", 0.9412, 0.6225, 0.0879], ["Ca", 0.4763, 0.5316, 0.8059], ["O", 0.8118, 0.5577, 0.3174], ["O", 0.14, 0.544, 0.9874], ["O", 0.1893, 0.7597, 0.9814], ["O", 0.5247, 0.83, 0.0165], ["O", 0.0409, 0.358, 0.4079], ["Si", 0.2015, 0.0063, 0.858], ["O", 0.4015, 0.5654, 0.3162], ["Ca", 0.6192, 0.9597, 0.4304], ["O", 0.9336, 0.4851, 0.0925], ["Si", 0.5611, 0.2775, 0.984], ["O", 0.555, 0.8877, 0.7893], ["O", 0.5559, 0.5802, 0.4806], ["Si", 0.8802, 0.0884, 0.6949], ["O", 0.3083, 0.9393, 0.7999], ["O", 0.4482, 0.1248, 0.7519], ["O", 0.3212, 0.4874, 0.8868], ["Si", 0.8942, 0.985, 0.088], ["O", 0.9363, 0.0043, 0.4414], ["Si", 0.7291, 0.4165, 0.8687], ["O", 0.7791, 0.086, 0.6007], ["O", 0.7617, 0.9763, 0.0681], ["Ca", 0.6684, 0.3084, 0.2829], ["O", 0.6048, 0.4061, 0.9183], ["Si", 0.7421, 0.5907, 0.203], ["O", 0.625, 0.1881, 0.9128], ["O", 0.75, 0.3523, 0.7549], ["O", 0.1522, 0.0082, 0.4945], ["O", 0.3346, 0.9642, 0.3774], ["O", 0.9569, 0.8756, 0.06], ["O", 0.1722, 0.2728, 0.2453], ["Si", 0.4926, 0.2416, 0.6759], ["Ca", 0.1059, 0.8123, 0.1672], ["Si", 0.2522, 0.0228, 0.1152], ["Ca", 0.2874, 0.6644, 0.4654], ["O", 0.6451, 0.6691, 0.2364], ["Ca", 0.3063, 0.2976, 0.8457], ["O", 0.8079, 0.363, 0.9701], ["O", 0.2392, 0.3534, 0.6604], ["Si", 0.8437, 0.3371, 0.6608], ["O", 0.1996, 0.4798, 0.3139], ["O", 0.1057, 0.6657, 0.4567], ["O", 0.3188, 0.9045, 0.1598], ["Si", 0.0054, 0.7462, 0.4746], ["Ca", 0.7303, 0.6866, 0.4218], ["O", 0.4123, 0.2496, 0.5647], ["O", 0.4251, 0.7108, 0.8727], ["Si", 0.4763, 0.4935, 0.413], ["O", 0.911, 0.0045, 0.2284], ["O", 0.8343, 0.0215, 0.806]]}, "run_times": ["r²SCAN and HSE06 on the channel in our DFT code, 2 runs (3 to 12 atoms): 8 to 30 s each on 16 vCPUs (AMD EPYC, Intel Xeon).", "melt, quench and vibrations of the glass with PET-MAD, 6 runs (117 atoms): 1,856 to 2,880 s each on 4 vCPUs (AMD EPYC).", "r²SCAN relaxation of the glass in our DFT code, 6 runs (117 atoms): 149 to 402 s each on 16 vCPUs (AMD EPYC).", "levels of the glass in our DFT code, once with HSE06 and twice with dielectric-dependent PBE0, 6 runs (117 atoms): 276 to 575 s each on 16 vCPUs (AMD EPYC).", "melt and quench of the film with PET-MAD, 16 runs (142 atoms): 2,393 to 6,678 s each on 4 vCPUs (AMD EPYC).", "relaxation of the sheet on the film with PET-MAD and D3, 16 runs (178 atoms): 488 to 1,239 s each on 4 vCPUs (AMD EPYC).", "r²SCAN+rVV10 relaxation of the stack in our DFT code, 16 runs (178 atoms): 70 to 119 s each on 16 vCPUs (AMD EPYC, Intel Xeon)."]}